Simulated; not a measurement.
{"formula": "FeNi", "space_group": "I4_1/amd", "property": "band gap", "method": {"name": "HSE06, without phonons or spin–orbit coupling", "program": "dft", "known_error": "In our tests HSE06 closed several narrow gaps, of up to 0.3 eV, and an optical one of 0.75 eV. A zero can also be false where the real crystal has a lower symmetry."}, "notes": ["The remaining notes are on the crystal's structure and ground state.", "r²SCAN puts the magnetic metals Cr, Fe and Co too low in energy beside many of their compounds, so one that has been made can seem unstable, most of all where that element is among its competing phases.", "r²SCAN can give a metal moments that are too large, or that the real one lacks, and can choose the wrong order."], "caution": "The crystal's structure or ground state is in some doubt; see the notes after the results.", "structure": {"origin_choice": 2, "cell": {"a": 3.508, "c": 7.328}, "sites": [["Fe", "4a", 0, 0.75, 0.125], ["Ni", "4b", 0, 0.25, 0.375]], "relaxed_in": "r²SCAN", "starting_structure": "a calculated one from the Alexandria database"}, "values": {"band_gap_eV": 0.0}, "ground_state": {"method": "r²SCAN", "program": "dft", "energy_above_hull_meV_per_atom": 47, "band_gap_eV": 0.0, "magnetic_order": "ferromagnetic"}, "notes_on_the_results": {"notes": ["Neither spin has a gap at the Fermi level in HSE06.", "The remaining notes are on the crystal's structure and ground state.", "The crystal lies 47 meV per atom above another structure of this formula, a measured one (COD 9010017) in space group P4/mmm."]}, "run_times": {"this_property": ["HSE06 single point with band energies (4 atoms, 432 k-points, bands at 9 k-points, spin-polarised): 60 s on 16 vCPUs (Intel Xeon).", "HSE06 single point (4 atoms, 432 k-points, spin-polarised): 10 s on 16 vCPUs (AMD EPYC).", "Together these used 19 vCPU-minutes."]}}